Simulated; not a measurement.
{"formula": "Mg2Pd9Au", "space_group": "P4/mmm", "property": "electric field gradients and quadrupole couplings", "method": {"name": "r²SCAN", "program": "our DFT code", "known_error": "These runs use's own PAW data, which differ from the ground state's."}, "notes": ["The gradients are for atoms at rest. Vzz is the tensor's principal value of largest size. A coupling is the size of eQVzz/h, for the isotope's tabulated quadrupole moment Q (Stone, IAEA, INDC(NDS)-0833, 2021). A site's number counts its element's sites in the structure's order.", "Spin–orbit coupling is left out, which can move the gradients at and beside Au. In our tests it moved some heavy elements' by next to nothing, and Bi's in Bi₂Se₃ by over half."], "caution": "Some of these results are doubtful; see the notes after them.", "structure": {"cell": {"a": 3.937, "c": 11.825}, "sites": [["Mg", "2g", 0, 0, 0.3345], ["Pd", "1c", 0.5, 0.5, 0], ["Pd", "2e", 0, 0.5, 0.5], ["Pd", "2h", 0.5, 0.5, 0.3352], ["Pd", "4i", 0, 0.5, 0.17], ["Au", "1a", 0, 0, 0]], "relaxed_in": "r²SCAN", "starting_structure": "a calculated one from the Alexandria database"}, "values": {"sites": {"Mg": {"Vzz_1e21_V_per_m2": -0.03}, "Pd1": {"Vzz_1e21_V_per_m2": 3.09, "asymmetry": 0.0, "isotope": "105Pd", "quadrupole_coupling_size_MHz": 49.2, "highest_NQR_line_MHz": 14.8}, "Pd2": {"Vzz_1e21_V_per_m2": -4.08, "asymmetry": 0.04, "isotope": "105Pd", "quadrupole_coupling_size_MHz": 65.1, "highest_NQR_line_MHz": 19.5}, "Pd3": {"Vzz_1e21_V_per_m2": -3.33, "asymmetry": 0.0, "isotope": "105Pd", "quadrupole_coupling_size_MHz": 53.2, "highest_NQR_line_MHz": 16.0}, "Pd4": {"Vzz_1e21_V_per_m2": null}, "Au": {"Vzz_1e21_V_per_m2": 0.81, "asymmetry": 0.0, "Vzz_axis": "along c", "isotope": "197Au", "quadrupole_coupling_size_MHz": 10.7, "highest_NQR_line_MHz": 5.33}}}, "ground_state": {"method": "r²SCAN", "program": "our DFT code", "energy_above_hull_meV_per_atom": 17, "magnetic_order": "none"}, "notes_on_the_results": {"notes": ["In 10²¹ V/m², Vzz comes out as +0.63 (asymmetry 0.50) at Pd4. That isn't given as a value, since it changes much with the k-points.", "At Au, a coarser mesh of k-points changes the gradient by 15%.", "By Löwdin's projections in our DFT code, Au's d orbitals hold 9.70 electrons, and dxy + dx²−y² − (dxz + dyz)/2 − dz² is 0.00, with z along the axis of Vzz. These counts move charge from anions to cations, so they compare only between sites with like neighbours, and to about 0.03 electron. A positive imbalance makes Vzz more positive, but uneven p orbitals, which aren't counted, often outweigh it.", "The gradient at Pd1, Pd2 and Pd3 is what is left of large parts that cancel. In our repeats of gradients over 0.3 × 10²¹ V/m² that passed our other checks, our DFT code's and VASP's sizes differed by over a quarter at 3 of 36 sites of Pd.", "The gradient at Au is less sure than the known error says. Those of linear gold(I) were 11 to 38% too small, and those of square-planar gold(III) up to 1.9 mm/s off, most of all where the measured one is near zero.", "At Mg, Pd1, Pd2 and Pd3, a coarser mesh of k-points may change the gradient by up to a quarter, or by 0.04 × 10²¹ V/m² where it is small.", "At Mg the asymmetry comes out as 0.00, and 25Mg's coupling and highest NQR line as 0.14 and 0.042 MHz. Only Vzz is given as a value, and it shows only that the gradient is near zero, since in a metal so small a one may be mostly the k-mesh's noise."]}, "run_times": {"this_property": ["Our DFT code, r²SCAN single point with electric field gradients (12 atoms, 1,014 k-points): 85 s on 4 vCPUs (Intel Xeon).", "Our DFT code, r²SCAN single point with electric field gradients on a coarser k-mesh as a check (12 atoms, 486 k-points): 85 s on 4 vCPUs (Intel Xeon).", "Our DFT code, r²SCAN single point (12 atoms, 486 k-points): 33 s on 4 vCPUs (AMD EPYC).", "Together these used 14 vCPU-minutes."]}}